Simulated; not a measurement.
{"formula": "Ba8RhIn2", "space_group": "C2/m", "property": "Bader charges", "method": {"name": "r²SCAN, with Bader's analysis of the density", "program": "our DFT code", "known_error": "In our tests on over 100 crystals, our DFT code's and VASP's mean charges of an element differed by 0.01 e in the median, and by about 0.3 e at most, in perchlorates, where our DFT code's match a calculation with all the electrons."}, "notes": ["Sites are numbered by element in the order of the structure's list, and are given only where an element's atoms differ by 0.05 e or more.", "A Bader charge is not an oxidation state: in a salt it's usually smaller, and in an alloy it also counts how the atoms share the space.", "Our own script averages the atoms' charges, and gives any maximum of the density on a bond between two like atoms of a non-metal or metalloid to those atoms.", "The remaining notes are on the crystal's structure and ground state.", "r²SCAN can give a metal moments that are too large, or that the real one lacks, and can choose the wrong order."], "caution": "Some of these results are doubtful; see the notes after them.", "structure": {"cell": {"a": 25.916, "b": 4.677, "c": 9.314, "beta": 92.8}, "sites": [["Ba", "4i", 0.1072, 0, 0.5207], ["Ba", "4i", 0.1177, 0, 0.0026], ["Ba", "4i", 0.2604, 0, 0.2752], ["Ba", "4i", 0.4898, 0, 0.7845], ["Rh", "2a", 0, 0, 0], ["In", "4i", 0.3421, 0, 0.718]], "relaxed_in": "r²SCAN", "starting_structure": "a calculated one from the Alexandria database"}, "values": {"mean_charges_e": null}, "ground_state": {"method": "r²SCAN", "program": "our DFT code", "energy_above_hull_meV_per_atom": 51, "magnetic_order": "ferrimagnetic", "kind_of_order_is_decided_in_this_method": false}, "notes_on_the_results": {"notes": ["A run for this analysis departs from the ground state's: a moment differs by 0.18 μB. So one of the two isn't converged, or they are in different states. For that reason its figures, which follow, don't count as the crystal's values.", "Bader charges, in e, as each element's mean: Ba +0.72, Rh −1.86 and In −1.95.", "Where an element's atoms differ, their charges by site are: Ba1 +0.29 to +0.37, Ba2 +0.88, Ba3 +0.87 and Ba4 +0.80.", "The atoms' regions have mean volumes, in Å³, of: Ba 48.2, Rh 43.1 and In 67.4.", "The remaining notes are on the crystal's structure and ground state.", "The magnetic order is undecided, since a rougher run with opposed spins, which are slight within the atomic spheres, ended near or below parallel spins and wasn't followed up.", "In its magnetic order, a distortion shifts atoms by up to 0.09 Å, which is averaged out in the structure that is given."]}, "run_times": {"this_property": ["Our DFT code, r²SCAN single point with Bader charges (22 atoms, 144 k-points, spin-polarised): 86 min on 32 vCPUs (AMD EPYC)."]}}